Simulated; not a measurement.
{"fragment": "O", "formula": "O", "covered_by": "CO*, 8 in the cell, or 7.1 a nm²", "face": "Mo(110)", "about": "Part of a network of reactions for the thermal atomic layer deposition of Mo on itself. The slab was cut from the crystal at rev-vdW-DF2's lattice (a = 3.149 Å), and is 6.7 Å thick, with its lowest 50% of atoms held. In rev-vdW-DF2's tests of this slab with Cl, CO and an adatom, a finer k-mesh than the energies' moved an energy of adsorption by up to 0.03 eV (1.5%), a wider cell (where the site was the same) by 0.02 eV (0.8%), and more held layers by 0.02 eV (0.9%), where the percentages are of those energies' mean size. ", "method": "Plane-wave PAW DFT in our DFT code. rev-vdW-DF2 made the structures and vibrations, from starts that learned potentials proposed, and r²SCAN+rVV10, optB88-vdW and RPBE are single points on those structures. optB88-vdW is close kin to rev-vdW-DF2, so their agreement shows little. RPBE has no dispersion, so it binds large fragments too weakly, to the slab and to each other. A star marks what is adsorbed. Energies are electronic, with no zero-point energy unless they say so. PET-MAD ran with D3 dispersion. The slab is Mo64, with its lowest 32 atoms held, in a cell of 1.12 nm² by 22.5 Å, with a dipole correction. Its k-mesh is 2×2 shifted for structures and 3×3 for energies, which are extrapolated from a Gaussian smearing of 0.2 eV. Each energy had a search for lower electronic states. rev-vdW-DF2's also tested for a magnet, and the other methods have spin only where it found one. In a bond or a structure the slab's atoms are marked (s) and the layer's (l), and z is from the slab's highest atom under the layer alone. Atoms count as bonded within 1.22 times the sum of their covalent radii plus 0.1 Å, and hollows of different stacking aren't told apart. Wavenumbers are with the slab held still, so by the reduced mass the stretch of a bond to one of its atoms is too low, by up to about half where that atom is much the lighter. The layer is held still too, so the stretch of a heavy atom's bond to one of its light atoms can be several times too low. The layer's copies are spectators, and whatever the equation names is added to them. Every structure has that same count, which stay whole on the slab but are arranged anew, and its energy is taken against the layer alone, as its own search arranged it, which needn't be the lowest way. What is added can squeeze the spectators into the rest of a small cell, which can cost more than on a wide face at this coverage. Only a metal atom that is added, bare or in a complex, may bond to spectators, and not if one of its ligands is their like. Any other bond to one counts as another species, and so as another step. Whether such a layer would form, or last at a process's temperature, isn't tested here.", "the_layer_alone_in_rev-vdW-DF2": {"copies_by_their_bonds": {"C to 3 Mo": 8}}, "known_errors": ["Against 9 binding energies of H, O and small molecules on Ru, Rh and Ir, derived from measurements, the mean absolute error was 0.33 eV (29% of the mean size) in rev-vdW-DF2, 0.49 (43%) in r²SCAN+rVV10, 0.33 (29%) in optB88-vdW and 0.29 (25%) in RPBE. In rev-vdW-DF2, all of them were too strong. RPBE's error is mostly that of NH₃ and two alkanes, which it binds too weakly or not at all. In rev-vdW-DF2, 7 differences between them of over 0.2 eV (0.61 on average) were 25% off, and 100% had the right sign. So rev-vdW-DF2 missed our pass mark (0.2 eV and 25%, with differences under 50% off and 85% right in sign). Trends between faces are barely tested. No measured case had a halogen, a precursor or a large ligand, or was on Mo or a compound.", "That check is of clean faces. Among spectators only two values were checked, water's binding among O on Ru and CO's barrier to burning among O on Rh (with 0.44 of a layer, against the measured 0.5), and the mean absolute error was 0.18 eV (20% of the mean size) in rev-vdW-DF2, 0.33 (37%) in r²SCAN+rVV10, 0.18 (21%) in optB88-vdW and 0.27 (30%) in RPBE. These are too few for a pass.", "A lower arrangement may exist. A fragment that is no step's reactant has seldom had such a start.", "Of 161 random states and tops on covered faces, a search twice as long from another seed found one lower by over 0.1 eV for 29 (18%), by 1.12 eV at most, and only a higher one for 25. It found one for 1 of the 2 that had none.", "In 14 random cases with no spin in the narrower cells, VASP's r²SCAN+rVV10 gave the saddles' heights over their two ends within 0.008 eV of this program's on average (1.0% of their mean size), and 0.04 eV at worst."], "search": "The learned potential PET-MAD relaxed 56 starts, and then 32 changes to the lowest. Another learned potential relaxed the lowest again. DFT relaxed 5 of the proposed structures.", "reaction": "H2O(g) → O* + H2(g)", "its_energy_eV": {"covered": {"rev-vdW-DF2": -1.61, "r²SCAN+rVV10": -1.79, "optB88-vdW": -1.73, "RPBE": -1.08, "range": "0.71 eV, 46% of their mean size (0.18 eV without RPBE)", "signs": "agree"}, "clean": {"rev-vdW-DF2": -1.82, "r²SCAN+rVV10": -1.92, "optB88-vdW": -1.91, "RPBE": -1.41}}, "rise_from_the_clean_face_eV": {"rev-vdW-DF2": 0.22, "r²SCAN+rVV10": 0.13, "optB88-vdW": 0.18, "RPBE": 0.33, "range": "0.20 eV, 93% of their mean size (0.09 eV without RPBE)", "signs": "agree"}, "in_rev-vdW-DF2": {"bonded": "O to 3 Mo", "bonded_on_the_clean_face": "O to 3 Mo", "bonds_to_the_slab_Å": {"O1–Mo(s)": [2.03, 2.04, 2.05]}, "bader_charge_e": -1.04, "work_function_eV": {"the_layer_alone": 6.35, "with_it": 6.22}, "wavenumbers_cm-1": "337 374 506", "to_the_nearest_spectators_Å": ["O1–O(l) 3.13", "O1–C(l) 3.22", "O1–C(l) 3.26"], "structure_Å": "O1 0.00 0.00 1.05; Mo(s) -0.28 -1.66 -0.11; Mo(s) -1.29 1.00 -0.15; Mo(s) 1.45 0.92 -0.07; O(l) 2.73 -0.97 2.22; C(l) 1.27 2.87 1.75; C(l) -3.20 0.07 1.64"}, "run_times": ["a search for a fragment's layers with the learned potential PET-MAD (104 atoms): 2,762 s on 16 vCPUs (AMD EPYC).", "anneals by molecular dynamics, and relaxations with a learned potential, and not DFT (80 atoms): 121 s on one shared H100.", "relaxations with a learned potential, and not DFT, 2 runs (80 to 81 atoms): 1 to 2 s each on one shared H100.", "rev-vdW-DF2 relaxation of a slab in our DFT code, 9 runs (80 to 81 atoms): 62 to 433 s each on 16 vCPUs (AMD EPYC, Intel Xeon).", "rev-vdW-DF2 single point on a slab in our DFT code, with a search for lower electronic states, 3 runs (80 to 81 atoms): 67 to 1,511 s each on 16 vCPUs (AMD EPYC, Intel Xeon).", "a search for a fragment's poses with the learned potential PET-MAD (65 atoms): 39 s on 16 vCPUs (AMD EPYC).", "a search for a fragment's poses among spectators with the learned potential PET-MAD (81 atoms): 412 s on 16 vCPUs (Intel Xeon).", "r²SCAN+rVV10 single point on a slab in our DFT code, with a search for lower electronic states, 2 runs (80 to 81 atoms): 118 to 205 s each on 16 vCPUs (AMD EPYC).", "optB88-vdW single point on a slab in our DFT code, with a search for lower electronic states, 2 runs (80 to 81 atoms): 43 to 59 s each on 16 vCPUs (AMD EPYC).", "RPBE single point on a slab in our DFT code, with a search for lower electronic states, 2 runs (80 to 81 atoms): 37 to 48 s each on 16 vCPUs (AMD EPYC).", "rev-vdW-DF2 force constants of an adsorbate by finite differences in our DFT code (81 atoms): 320 s on 16 vCPUs (Intel Xeon)."]}